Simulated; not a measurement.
{"formula": "Zr(AsO4)F", "space_group": "C2/m", "property": "dielectric response", "method": {"name": "r²SCAN perturbation theory, at 0 K", "program": "dft", "known_error": "In our tests against measurements, in r²SCAN, electronic permittivities under 5, in transition metals' compounds, were typically 10% off (4 crystals), and static ones under 20 were 4% off (85, mostly measured at room temperature)."}, "notes": ["The indices and the reflectance, at normal incidence, hold well below the gap and above the vibrations, and the polarisability is by Clausius and Mossotti's relation. A single permittivity is a mean over directions, and the single index and the reflectance follow from the mean electronic permittivity. The principal indices are listed lowest first, and the birefringence is their spread.", "Tensors have x along a and y in the plane of a and b, and a Born tensor is that of the atom at its site's listed position, with a row for each direction of the field. An element's sites are numbered in the structure's order.", "The listed frequencies are harmonic, at Γ and transverse, with each degenerate set given once. Stability away from Γ wasn't calculated.", "The remaining notes are on the crystal's structure and ground state.", "The gap in r²SCAN is typically 20 to 30% too narrow, by our tests."], "values": {"static_permittivity": 12.5, "electronic_permittivity": 3.48, "ionic_permittivity": 9.0, "refractive_index": 1.86, "principal_refractive_indices": [1.838, 1.864, 1.891], "birefringence": 0.053, "reflectance_below_the_gap": 0.091, "electronic_polarisability_Å3_per_formula_unit": 9.82, "static_permittivity_tensor": [[12.3, 0, 0.6], [0, 12.6, 0], [0.6, 0, 12.5]], "electronic_permittivity_tensor": [[3.47, 0, 0.01], [0, 3.38, 0], [0.01, 0, 3.58]], "born_charges_e": [{"site": "Zr", "mean": 5.58, "tensor": [[5.65, 0, 0.86], [0, 5.69, 0], [0.07, 0, 5.39]]}, {"site": "As", "mean": 4.13, "tensor": [[4.2, 0, -0.56], [0, 3.71, 0], [0.29, 0, 4.49]]}, {"site": "O1", "mean": -1.95, "tensor": [[-1.04, 0, 0.19], [0, -1.08, 0], [-0.05, 0, -3.71]]}, {"site": "O2", "mean": -2.06, "tensor": [[-3.72, 0, -0.84], [0, -1.0, 0], [-0.65, 0, -1.47]]}, {"site": "O3", "mean": -2.16, "tensor": [[-1.49, 0.5, 0.51], [0.41, -3.28, -0.39], [0.51, -0.15, -1.73]]}, {"site": "F", "mean": -1.37, "tensor": [[-2.11, 0, -0.66], [0, -0.76, 0], [-0.7, 0, -1.23]]}], "infrared_active_frequencies_cm-1": [89, 177, 187, 220, 227, 282, 300, 312, 324, 328, 372, 405, 433, 504, 735, 842, 923, 955], "permittivity_that_each_adds": [0.03, 0.03, 1.88, 2.13, 2.03, 0.09, 0.01, 0.35, 0.4, 0.44, 0.05, 0.24, 0.16, 0.26, 0.41, 0.22, 0.1, 0.15], "other_optical_frequencies_cm-1": [107, 120, 124, 146, 186, 190, 196, 243, 298, 305, 323, 330, 409, 409, 424, 495, 510, 805, 876, 894, 955], "highest_polar_longitudinal_frequency_cm-1": 1046}, "structure": {"cell": {"a": 8.833, "b": 6.705, "c": 6.443, "beta": 107.53}, "sites": [["Zr", "4i", 0.2155, 0, 0.1188], ["As", "4i", 0.3501, 0, 0.7072], ["O", "4i", 0.231, 0, 0.4547], ["O", "4i", 0.4574, 0, 0.2646], ["O", "8j", 0.1956, 0.3145, 0.1406], ["F", "4i", 0.0247, 0, 0.8334]], "relaxed_in": "r²SCAN", "starting_structure": "a calculated one from the Alexandria database"}, "ground_state": {"method": "r²SCAN", "program": "dft", "energy_above_hull_meV_per_atom": 0, "magnetic_order": "none"}, "notes_on_the_results": {"notes": ["Of the 9.00 that the ions add to the mean permittivity, 2.13 comes from the vibration at 220 cm⁻¹ (kinetic energy 44% O, 42% Zr and 14% F), 2.03 from that at 227 cm⁻¹ (47% Zr, 35% O and 13% F) and 1.88 from that at 187 cm⁻¹ (39% O, 32% F and 20% Zr). The polar vibrations' mean frequency, weighted by what each adds and taken over inverse squares, is 240 cm⁻¹.", "The lowest optical vibration's kinetic energy is 75% O and 22% F, and the highest one's 88% O and 11% As.", "The structure's symmetry forbids piezoelectricity."]}, "run_times": {"this_property": ["r²SCAN DFPT Γ-point phonons, permittivity and Born charges with their ground state (14 atoms, 48 k-points, further k-points of its own for the field's response): 24 s on 16 vCPUs (AMD EPYC)."]}}